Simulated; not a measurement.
{"formula": "Y5Sn2Sb2", "space_group": "Cmce", "property": "magnetic ground state among collinear orders", "method": {"name": "r²SCAN+rVV10", "program": "dft", "known_error": "On metals with no moment on V to Ni or in an f shell in our tests, it told rightly whether a magnet has a net moment or is an antiferromagnet in 4 of 7, gave moments to 7 of 18 that have no magnetic order, and made weak magnets' moments several times too large. Its competing phases and elements may have used any of our builds. Put on one zero, their energies agreed within 0.13 meV per atom in nine of ten, but about one magnetic run in fifty ended in another state."}, "notes": ["The moments are spins alone, and a site's is that within a sphere whose radius is about 0.4 of its atom's shortest bond.", "A label such as Y1 counts that element's sites, in the structure's order.", "The values with spin–orbit coupling rest on a further run, with no atom moved and the spins started along c. All the others leave it out.", "The polarisation is averaged over about 0.1 eV."], "caution": "Some of these results are doubtful; see the notes after them.", "structure": {"cell": {"a": 15.334, "b": 8.117, "c": 8.142}, "sites": [["Y", "4a", 0, 0, 0], ["Y", "16g", 0.1353, 0.1658, 0.3362], ["Sn", "8f", 0, 0.1366, 0.6363], ["Sb", "8d", 0.2027, 0, 0]], "relaxed_in": "r²SCAN+rVV10", "starting_structure": "a calculated one from the Alexandria database"}, "values": {"magnetic_order": "ferromagnetic", "kind_of_order_is_decided_in_this_method": true, "net_moment_μB_per_formula_unit": 1.08, "magnetisation_T": 0.05, "site_moments_μB": {"Y1": 0.09, "Y2": 0.11}, "spin_polarisation_at_fermi_level_percent": 59, "with_spin_orbit": {"net_spin_moment_μB_per_formula_unit": 1.06}, "without_it_on_the_same_k_points": {"net_spin_moment_μB_per_formula_unit": 1.05}, "list_of_orders": [{"order": "parallel spins", "energy_meV_per_magnetic_atom": 0}, {"order": "no moments", "energy_meV_per_magnetic_atom": 4.2}]}, "ground_state": {"method": "r²SCAN+rVV10", "program": "dft", "energy_above_hull_meV_per_atom": 11}, "notes_on_the_results": {"notes": ["By their coarse meshes of k-points, the list's energies can be several meV off.", "DFT often gives a metal weak moments that the real one lacks, so this one's may not be real.", "This is the lowest state found from eight collinear starts. The list's distances and energies, per Y, are from rougher runs with fewer k-points, on the structure relaxed from parallel spins. With the two compared states relaxed and with the full k-points, the best other state lies 4.4 meV per Y higher."]}}